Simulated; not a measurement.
{"formula": "ZnSbF7", "space_group": "Imma", "property": "lattice thermal conductivity", "of": {"temperature_K": 600}, "method": {"name": "the phonons' Boltzmann equation with three-phonon, four-phonon and isotope scattering, and wave-like tunnelling between branches, on forces from r²SCAN", "program": "The DFT code, phono3py 4.13 and FourPhonon 1.3, with our own scripts for the force constants", "known_error": "In our tests near 300 K, some in PBEsol, crystals that were too anharmonic for this method or had imaginary modes came out at 0.3 to 4 times the measured value."}, "notes": ["The crystal is taken as perfectly ordered, and any mixing of its elements on one kind of site, as in a solid solution, would usually lower the conductivity, and greatly if their masses differ widely.", "An element's sites are numbered in the order in which the structure lists them.", "Wavevectors q are in the reciprocal axes of the conventional cell. After ≡ comes the shortest equivalent one.", "The values leave out spin–orbit coupling.", "The remaining notes are on the crystal's structure and ground state.", "The gap of a halide in r²SCAN is typically 25 to 35% too narrow, by our tests."], "caution": "Some of these results are doubtful; see the notes after them.", "structure": {"cell": {"a": 7.205, "b": 11.251, "c": 7.011}, "sites": [["Zn", "4c", 0.25, 0.25, 0.25], ["Sb", "4a", 0, 0, 0], ["F", "4e", 0, 0.25, 0.3286], ["F", "8h", 0, 0.0364, 0.7412], ["F", "16j", 0.1875, 0.118, 0.0432]], "relaxed_in": "r²SCAN", "starting_structure": "a guess, made by putting other elements into another crystal's structure, and relaxing or resizing it with learned potentials"}, "values": {"conductivity_W_per_m_K": null}, "ground_state": {"method": "r²SCAN", "program": "dft", "energy_above_hull_meV_per_atom": 3, "magnetic_order": "none"}, "notes_on_the_results": {"notes": ["The conductivity isn't settled, since at 600 K the calculated widths of its phonons are on average 32.5% of their frequencies, counting none as over 100%, and we trust this perturbation theory only up to 8%. Without four-phonon scattering, whose calculated rates are unsure once they are so high, the mean width would be 8.2%. The fitted force constants give no imaginary phonon.", "The solution itself came to 0.80 W/(m K), as a mean over directions. That and the figures below may be far off, and count as no values. In our tests, crystals that were too anharmonic mostly came out at 0.4 to 0.9 times their measured conductivities, but CuI at 4 times. The force constants were fitted to the forces in 78 randomly displaced supercells, with Born charges found by perturbation theory with r²SCAN.", "By direction, the solution came to 0.83 W/(m K) along a, 0.75 along b and 0.83 along c.", "The heat capacity is 2.48 MJ/(m³ K). In displacements as large as classical thermal motion's, the cubic forces are 26% of the harmonic ones. The strongest bonds set that figure, which says little of a loosely held atom. Over all the modes, most of which carry little heat, the phonons' widths are on average 32.5% of their frequencies, and would be 8.2% without four-phonon scattering. Four-phonon collisions make 54% of the scattering of those that carry the heat.", "Half of the heat is carried by phonons below 162 cm⁻¹, and nine tenths below 559, in a spectrum that reaches 728 and whose widest gap runs from 383 to 463. Half is carried by free paths of over 0.31 nm, in modes that hold 4.1% of the heat capacity. Half is carried by phonons that are faster than 1.8 km/s, and half by those that live longer than 0.16 ps. These medians follow whichever modes still carry the heat, so more scattering can raise them.", "By frequency, in steps of 100 cm⁻¹ from zero, the shares of the heat are 41, 14, 14, 12, 3 and 11%, with 5% above 600. By branch, counted from the lowest at each wavevector, the first 6 carry 10, 19, 7, 1, 0 and 0%, and the other 48 together 63%.", "These are the 8 modes with the largest shares of the heat on this mesh of 490 wavevectors, each with its number of equivalent wavevectors, its frequency, speed and lifetime, and their joint share: branch 2 at q = (1/7, 1/5, 0), ×4, 21 cm⁻¹, 2.1 km/s, 6.2 ps, 4.2%; branch 2 at q = (0, 1/5, 0), ×2, 14 cm⁻¹, 2.4 km/s, 8.9 ps, 4.1%; branch 2 at q = (1/7, 0, 0), ×2, 15 cm⁻¹, 2.1 km/s, 4.5 ps, 1.9%; branch 2 at q = (1/7, 1/5, 1/7), ×8, 24 cm⁻¹, 1.9 km/s, 1.8 ps, 1.8%; branch 3 at q = (0, 1/5, 0), ×2, 23 cm⁻¹, 3.6 km/s, 1.5 ps, 1.6%; branch 2 at q = (0, 1/5, 1/7), ×4, 17 cm⁻¹, 1.8 km/s, 2.9 ps, 1.5%; branch 3 at q = (0, 1/5, 1/7), ×4, 27 cm⁻¹, 2.9 km/s, 0.87 ps, 1.1%; branch 1 at q = (0, 1/5, 1/7), ×4, 10 cm⁻¹, 1.9 km/s, 1.8 ps, 1.0%. The modes nearest Γ also stand for the longer waves that the mesh misses, so their shares, and those of the lowest frequencies, depend on the mesh. The four-phonon rates are sampled at random, so the lifetime and share of a mode that is scattered mostly that way can be far off.", "It would be 40% higher without four-phonon scattering, the same with one isotope of each element, and the same by relaxation times, which treat every collision as resisting the flow. Tunnelling between modes gives 85% of it, or 0.68 W/(m K), which is left out of the shares of the heat above. In grains of 100 nm, whose walls scatter every phonon, it is 0.80 W/(m K), or 100% as much. That includes 0.68 W/(m K) of tunnelling, which was calculated again with the walls' scattering added to the modes' widths. Of the heat in those grains, tunnelling aside, half is carried below 169 cm⁻¹ and nine tenths below 561, and the lowest three branches carry 35%. With tunnelling, the conductivity within such a grain is 0.83 W/(m K) along a, 0.74 along b and 0.83 along c. Tunnelling isn't calculated again for the mean values without four-phonon scattering and with one isotope of each element, but is held at 0.68 W/(m K).", "By the fitted force constants, the lowest optical mode at Γ is 49 cm⁻¹, with 47% of its kinetic energy on Sb, 43% on F (23% on F3 and 14% on F2) and 11% on Zn; and the lowest mode of the waves that double the cell, at the zone-boundary point q = (0, 0, 1) ≡ (0, 1, 0), is 19 cm⁻¹, with 53% of its kinetic energy on Sb and 47% on F (31% on F3 and 16% on F2). Under 40 cm⁻¹ the fit can be off by tens of cm⁻¹, and can hide a weak instability. A mode can be low because its atoms are heavy, so these shares needn't show which atom is held most loosely.", "At 600 K its phonons are strongly damped. Heat then also shifts their frequencies, which is left out, and can change the value by a third or more.", "A separate calculation of its harmonic spectrum, by frozen waves, found no imaginary mode at its own wavevectors."]}, "run_times": {"this_property": ["Drawing of randomly displaced supercells: 2 s on 4 vCPUs (AMD EPYC).", "r²SCAN single point, 58 runs: from 8 s (72 atoms, 4 k-points) to 23 s (90 atoms, 9 k-points) on 16 vCPUs (AMD EPYC), summing to 11 min.", "r²SCAN single point, 24 runs: from 13 s to 18 s (both of those: 54 atoms, 4 k-points) on 4 vCPUs (AMD EPYC), summing to 6.1 min.", "r²SCAN DFPT permittivity and Born charges with their ground state (18 atoms, 32 k-points, further k-points of its own for the field's response): 17 s on 16 vCPUs (AMD EPYC).", "phono3py and FourPhonon, phonon Boltzmann transport with three-phonon scattering and randomly sampled four-phonon processes, after a fit of force constants to given forces (18 atoms, 490 three-phonon q-points): 4.7 min on 16 vCPUs (AMD EPYC).", "Together these used 4.8 vCPU-hours."]}}